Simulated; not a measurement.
{"material": "A free film of tetragonal (P4₂/nmc) ZrO2 with (112) faces, 8 layers of cations thick, at its crystal's own lattice, with 2 × (H2O taken up) on each face of the cell", "series": ["A free film of tetragonal (P4₂/nmc) ZrO2 with (112) faces, 8 layers of cations thick, at its crystal's own lattice, with both faces ended alike. What changes is the ending.", "A free film of a compound in the phase tetragonal (P4₂/nmc) with (112) faces, 8 layers of cations thick, at its crystal's own lattice, with 2 × (H2O taken up) on each face of the cell. What changes is the compound.", "A free film of ZrO2 with faces that come from the fluorite cube's {110}, 8 layers of cations thick, at its crystal's own lattice, with 2 × (H2O taken up) on each face of the cell. What changes is the phase and its face.", "A free film of tetragonal (P4₂/nmc) ZrO2 with (112) faces, 8 layers of cations thick, at its crystal's own lattice, with n × (H2O taken up) on each face of the cell. What changes is the number n."], "method": "Plane-wave PAW DFT in VASP 6.6.1, with static nuclei and a 600 eV cutoff, on a neutral periodic film of Zr16O36H8 with 14 Å of vacuum and a dipole correction. It was cut from the crystal's r²SCAN+rVV10 structure (indexed on a cell of 3.595, 3.595 and 5.204 Å at 90.0°, 90.0° and 90.0°), with a face of 5.084 × 7.275 Å at 90.0°. Energies are on a 2×1 k-mesh that is shifted off Γ. Levels are on a 2×2 one with Γ, which can miss a band's edge, and so are HSE06's energies, as differences from r²SCAN+rVV10's. One-shot HSE06 is HSE06's energy and levels on r²SCAN+rVV10's orbitals, without self-consistency. There is no vibrational energy, substrate or electrode. The learned potential PET-MAD, with an electrostatic term of ours, relaxed 543 arrangements of a face on 1 cut of the crystal, with the inside held, and then 48 whole films. It also relaxed 13 starts made from the forms that like films take at another thickness or strain, in a smaller cell or in a like compound. With steps from PET-MAD, r²SCAN+rVV10 relaxed 4 structures, and this is the lowest that keeps the phase. The others ended +0.06, +0.09 and -0.47 eV from it. No larger cell was searched, and no other phase unless this film or a like one fell into it. Every atom was free, with no symmetry. The other functionals' values are single points on that structure and on its crystal's. By our own marks, a film keeps its phase if at most a twentieth of its middle layers' bonds break, as few are new, and as vectors they lie within 0.3 Å of the crystal's on average, and keep 40% of the differences between their lengths. A bond that moves by over 1.2 Å counts as broken.", "known_errors": ["r²SCAN+rVV10's adsorption energies of water, with no vibrations, against 10 heats measured on oxides' powders: 39% off on average (our mark is 25%), and 10 are too large in size; the changes between them are 59% off (mark 50%), and 26 of 33 go the right way. This missed our marks.", "r²SCAN+rVV10's adsorption energies of water and ammonia, with no vibrations, against 6 from thermal desorption off single faces of TiO2 and MgO: 24% off on average (our mark is 25%), and 5 are too large in size; the changes between them are 40% off (mark 50%), and 6 of 6 go the right way. This met our marks.", "r²SCAN+rVV10's surface energies with water, against 7 measured on powders: 62% off on average (our mark is 25%), and 0 are too large in size; the changes between them are 92% off (mark 50%), and 13 of 17 go the right way. This missed our marks.", "The crystals' ionisation energies in HSE06, one-shot or self-consistent, against 9 from photoemission on oxides and GaN: 7% off on average (our mark is 10%), and 3 are too large in size; the changes between them are 71% off (mark 50%), and 24 of 27 go the right way. This missed our marks.", "A search with twice the effort, from another seed, found a lower form, by over 0.02 J/m², in 3 of 34 films with an ending or moved ions that keep their phase. The largest gain was 0.09 J/m², or 8% of their mean surface energy.", "The records give the forms so found, but a film with no such start may have missed as much.", "With hydrogen on the faces, the levels depend on which of several nearly tied arrangements is lowest. In 33 of our first 94 watered films with several forms, those within 0.1 eV of each other differed by over 0.5 eV in the vacuum's step, and by up to 1.9 eV, or 30% of an ionisation energy.", "In PBEsol, Quantum ESPRESSO's energies for each area differ from VASP's by 1.1% on average, in 82 of our bare films.", "On average over the 319 of our bare ZrO2 films that had both, one-shot HSE06 differs from self-consistent HSE06 by 0.2% in the energy for each area, +0.05 eV (+0.6%) in the ionisation energy and +0.12 eV (+2.4%) in the gap."], "doubts": ["Some of these results are doubtful; see the notes after them."], "thickness_at_the_crystal's_density_nm": 1.45, "r²SCAN+rVV10_phase": "Of the 96 bonds that its middle has as cut, it has broken 0, and it has made 0 new. As vectors they lie 0.06 Å from the crystal's, and have 105% of the differences between their lengths. The coordination there is 6.5. So it keeps its phase. It is only metastable, as another film that was found lies 0.47 eV a cell (29 meV per cation) lower in r²SCAN+rVV10, at the same lattice. Of the 96 bonds that that one's middle has as cut, it has broken 12, and it has made 0 new. As vectors they lie 0.50 Å from the crystal's, and have 125% of the differences between their lengths. The coordination there is 6.7. So it has left its phase, as it was cut. Of the compound's crystals that we calculated, each turned and strained to fit, the nearest to its middle is polar orthorhombic (Pca2₁), with the atoms a root-mean-square 0.06 Å off, and the next is non-polar orthorhombic (Pbcn), at 0.34 Å.", "energies": {"about": "The film's energy over that of its crystal and the gases, for the area of its two faces, so it's their mean. The cell takes up 4 H2O, as free molecules at 0 K.", "surface_energy_J_per_m2": {"r²SCAN+rVV10": 0.227, "r²SCAN": 0.094, "PBEsol": 0.12, "LDA": 0.082, "one-shot HSE06": 0.094, "spread_as_percent_of_the_main_value": 64}, "the_compound's_usual_phase": "monoclinic (P2₁/c)", "the_film's_energy_over_that_phase's_crystal_and_the_gases_meV_per_cation": {"r²SCAN+rVV10": 126.3, "r²SCAN": 106.8, "PBEsol": 113.2, "LDA": 78.3, "one-shot HSE06": 123.9}, "its_own_crystal's_part_of_that_meV_per_cation": {"r²SCAN+rVV10": 60.9, "r²SCAN": 79.8, "PBEsol": 78.7, "LDA": 54.7, "one-shot HSE06": 96.6}, "coverage": "5.41 × (H2O taken up) per nm²", "energy_of_the_change_from_the_bare_film_eV": {"for": "each (H2O taken up)", "r²SCAN+rVV10": -1.942, "r²SCAN": -1.803, "PBEsol": -1.668, "LDA": -2.026, "one-shot HSE06": -1.66, "methods_agree_on_the_sign": "yes"}}, "r²SCAN+rVV10_stress": {"about": "The film's stress beyond its crystal's, as the mean of its two faces. It's positive where a face would shrink, and x is along the cell's first axis.", "surface_stress_N_per_m": {"xx": -1.32, "yy": 2.08, "xy": -0.01}}, "levels_eV": {"the_top's_vacuum_over_the_bottom's": {"r²SCAN+rVV10": 0.0, "r²SCAN": 0.0, "PBEsol": 0.0, "LDA": 0.0}, "about_the_edges": "Against the vacuum beside each face. The film's own edges are its last filled and first empty levels, wherever in the film they lie. The crystal's edges are those of the bulk, placed by the mean potential at the middle layers' cations, so they leave out surface states and confinement.", "the_film's_own_edges": {"r²SCAN+rVV10": {"top": {"ionisation_energy": 6.99, "electron_affinity": 2.24}, "bottom": {"ionisation_energy": 6.99, "electron_affinity": 2.24}, "gap": 4.75}, "one-shot HSE06": {"top": {"ionisation_energy": 7.72, "electron_affinity": 1.75}, "bottom": {"ionisation_energy": 7.72, "electron_affinity": 1.75}, "gap": 5.97}}, "the_crystal's_edges": {"r²SCAN+rVV10": {"top": {"ionisation_energy": 6.98, "electron_affinity": 2.39}, "bottom": {"ionisation_energy": 6.98, "electron_affinity": 2.4}, "gap": 4.58}, "one-shot HSE06": {"top": {"ionisation_energy": 7.7, "electron_affinity": 1.9}, "bottom": {"ionisation_energy": 7.7, "electron_affinity": 1.9}, "gap": 5.8}}, "change_in_the_crystal's_ionisation_energy_from_the_bare_film_as_the_faces'_mean": {"r²SCAN+rVV10": -0.11, "one-shot HSE06": -0.12, "methods_agree_on_the_sign": "yes"}}, "r²SCAN+rVV10_structure": {"about": "Coordinations are Hoppe's effective ones, with their weighted bond lengths. An anion's charge is Bader's, with its hydrogens'. A face's anions are those down to 1.2 Å under its outer layer of cations.", "space_group_within_0.05_A": "P2_1/c", "its_cut_leaves_two_like_faces": true, "the_crystal": {"coordination": 6.7, "bond_A": 2.156, "bader_charge_e": 2.69, "anions": ["8 O on 4 cations at 2.23 Å, -1.34 e"]}, "layers_of_cations_from_the_top": {"coordination": [5.9, 6.3, 6.6, 6.4, 6.4, 6.6, 6.3, 5.9], "bond_A": [2.112, 2.137, 2.158, 2.147, 2.148, 2.159, 2.137, 2.112], "bader_charge_e": [2.69, 2.68, 2.69, 2.68, 2.68, 2.69, 2.68, 2.69]}, "spacings_between_them_A": [1.721, 1.879, 1.814, 1.826, 1.813, 1.879, 1.721], "their_changes_from_the_crystal's_percent": [-5.3, 3.3, -0.3, 0.5, -0.3, 3.4, -5.4], "each_face's_anions_and_any_foreign_ones_inside": {"top": ["2 O on 3 cations at 2.10 Å, -1.32 e", "2 OH on 1 cation at 1.99 Å, -0.67 e", "2 OH on 3 cations at 2.35 Å, -0.70 e"], "bottom": ["2 O on 3 cations at 2.10 Å, -1.32 e", "2 OH on 1 cation at 1.99 Å, -0.67 e", "2 OH on 3 cations at 2.35 Å, -0.71 e"]}, "cell_A": [[5.084, 0.0, 0.0], [0.0, 7.275, 0.0], [0.0, 0.0, 31.7]], "fractional_positions": {"H": "0.0775 0.2365 0.7794; 0.9209 0.7358 0.7793; 0.6207 0.1082 0.7352; 0.3790 0.6086 0.7352; 0.1209 0.2770 0.2648; 0.8786 0.7772 0.2648; 0.5786 0.1496 0.2207; 0.4221 0.6486 0.2206", "O": "0.0989 0.3395 0.7608; 0.8993 0.8391 0.7607; 0.7201 0.1211 0.7095; 0.2794 0.6215 0.7095; 0.2126 0.0715 0.6929; 0.7868 0.5715 0.6928; 0.2657 0.3663 0.6496; 0.7335 0.8664 0.6496; 0.7628 0.2986 0.6395; 0.2364 0.7989 0.6395; 0.7536 0.6016 0.5929; 0.2463 0.1018 0.5929; 0.2485 0.5522 0.5796; 0.7513 0.0523 0.5795; 0.7488 0.3486 0.5348; 0.2506 0.8485 0.5348; 0.7505 0.7934 0.5231; 0.2488 0.2935 0.5231; 0.7486 0.0919 0.4769; 0.2509 0.5918 0.4769; 0.2485 0.0367 0.4652; 0.7508 0.5366 0.4652; 0.7479 0.8329 0.4205; 0.2510 0.3330 0.4204; 0.2530 0.7835 0.4071; 0.7459 0.2836 0.4071; 0.2629 0.0864 0.3605; 0.7368 0.5866 0.3605; 0.2339 0.5189 0.3504; 0.7659 0.0189 0.3504; 0.7129 0.3137 0.3072; 0.2868 0.8136 0.3071; 0.2203 0.2641 0.2905; 0.7792 0.7642 0.2905; 0.5999 0.0462 0.2393; 0.4004 0.5457 0.2393", "Zr": "0.0090 0.3390 0.6996; 0.9898 0.8391 0.6996; 0.4835 0.0890 0.6453; 0.5153 0.5890 0.6453; 0.9979 0.3284 0.5860; 0.0012 0.8284 0.5860; 0.5025 0.0710 0.5288; 0.4967 0.5710 0.5288; 0.0026 0.3140 0.4712; 0.9967 0.8140 0.4712; 0.4979 0.0569 0.4140; 0.5014 0.5569 0.4140; 0.9840 0.2964 0.3547; 0.0158 0.7964 0.3547; 0.5095 0.0460 0.3004; 0.4904 0.5460 0.3004"}}, "notes_on_the_results": {"doubts": ["Any faces with which it leaves its phase are passed over, so its faces needn't be those that it has at other thicknesses.", "The bare film that its change counts from is only metastable, 0.11 J/m² over one that has left the phase, in r²SCAN+rVV10.", "No barrier towards the lower film was calculated, so this one may only rest on a shoulder on the way there."]}, "run_times": ["a crystal's r²SCAN+rVV10 relaxation in VASP, with steps from PET-MAD, 10 runs (12 to 24 atoms): 274 to 1,537 s each on 16 vCPUs (AMD EPYC, Intel Xeon).", "a search of the faces with the learned potential PET-MAD, 5 runs (48 to 60 atoms): 255 to 537 s each on 16 vCPUs (AMD EPYC, Intel Xeon).", "a film's r²SCAN+rVV10 relaxation in VASP, with steps from PET-MAD, 8 runs (48 to 60 atoms): 267 to 815 s each on 16 vCPUs (AMD EPYC, Intel Xeon).", "relaxations with the learned potential PET-MAD, 6 runs (48 to 60 atoms): 40 to 134 s each on 8 vCPUs (AMD EPYC, Intel Xeon).", "a film's single points in VASP, in r²SCAN+rVV10, r²SCAN, PBEsol and the LDA, with Bader's charges by critic2, 2 runs (48 to 60 atoms): 713 to 843 s each on 16 vCPUs (AMD EPYC).", "a film's one-shot HSE06 single point in VASP, after one in r²SCAN+rVV10, 2 runs (48 to 60 atoms): 776 to 1,112 s each on 16 vCPUs (AMD EPYC).", "a crystal's single points in VASP, in r²SCAN+rVV10, r²SCAN, PBEsol and the LDA, with Bader's charges by critic2 (12 atoms): 152 s on 8 vCPUs (Intel Xeon).", "a crystal's one-shot HSE06 single point in VASP, after one in r²SCAN+rVV10, 3 runs (12 atoms): 183 to 213 s each on 8 vCPUs (AMD EPYC).", "a crystal's single points in VASP, in r²SCAN+rVV10, r²SCAN, PBEsol and the LDA, with Bader's charges by critic2, 2 runs (12 atoms): 155 to 179 s each on 16 vCPUs (AMD EPYC).", "a film's HSE06 single point in VASP, after one in r²SCAN+rVV10 (48 atoms): 4,125 s on 32 vCPUs (Intel Xeon).", "a crystal's HSE06 single point in VASP, after one in r²SCAN+rVV10 (12 atoms): 835 s on 32 vCPUs (AMD EPYC).", "a molecule's r²SCAN+rVV10 relaxation in VASP, and its single points in the other functionals (3 atoms): 457 s on 16 vCPUs (AMD EPYC).", "a crystal's r²SCAN+rVV10 relaxation in VASP, with steps from PET-MAD, 2 runs (12 atoms): 330 to 446 s each on 8 vCPUs (Intel Xeon)."]}